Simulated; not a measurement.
{"formula": "Zn2Se3O8", "space_group": "C2/c", "property": "relaxed structure and formation energy", "method": {"name": "r²SCAN", "program": "dft", "known_error": "On oxides and halides in our tests, it missed measured formation enthalpies by 0.07 eV per atom and volumes by 1% on average. Its competing phases and elements may have used any of our builds. Put on one zero, their energies agreed within 0.13 meV per atom in nine of ten, but about one magnetic run in fifty ended in another state."}, "notes": ["A learned potential took the relaxation's first steps, and DFT finished it. No distortion of lower symmetry was looked for, except any that an order of spins or orbitals brings, so the crystal may be unstable against one.", "The hull is built from a list of measured and predicted phases of these elements, in the same method. Most of those were relaxed by a learned potential and then loosely by DFT, which in a few left the potential's cell as it was.", "A label such as Se1 counts that element's sites, in the structure's order.", "The formation energy is relative to hcp Zn, trigonal Se and O₂ molecules.", "Our list of phases has no other structure of this formula, so none was compared.", "The gap in r²SCAN is typically 20 to 30% too narrow, by our tests."], "caution": "Some of these results are doubtful; see the notes after them.", "structure": {"cell": {"a": 12.922, "b": 5.161, "c": 11.621, "beta": 101.7}, "sites": [["Zn", "8f", 0.2303, 0.176, 0.3526], ["Se", "4e", 0, 0.9059, 0.25], ["Se", "8f", 0.1448, 0.1531, 0.0674], ["O", "8f", 0.0763, 0.1039, 0.3457], ["O", "8f", 0.1091, 0.1157, 0.6403], ["O", "8f", 0.2016, 0.3413, 0.1858], ["O", "8f", 0.2463, 0.4943, 0.4604]], "relaxed_in": "r²SCAN", "before_relaxation": {"source": "a guess, made by putting other elements into another crystal's structure, and relaxing or resizing it with learned potentials", "space_group": "C2/c", "cell": {"a": 12.635, "b": 5.176, "c": 11.721, "beta": 100.99}, "sites": [["Zn", "8f", 0.2318, 0.1734, 0.3526], ["Se", "4e", 0, 0.8882, 0.25], ["Se", "8f", 0.1451, 0.1471, 0.0681], ["O", "8f", 0.076, 0.0861, 0.3456], ["O", "8f", 0.1121, 0.1287, 0.6398], ["O", "8f", 0.2003, 0.3331, 0.1859], ["O", "8f", 0.2424, 0.4954, 0.4614]]}}, "values": {"formation_energy_eV_per_atom": -1.068, "energy_above_hull_meV_per_atom": 16, "cohesive_energy_eV_per_atom": 3.63, "band_gap_eV": 4.26, "gap_is_direct": false, "least_direct_gap_eV": 4.29, "density_g_per_cm3": 4.34, "volume_Å3_per_atom": 14.6, "magnetic_order": "none", "dimensions_of_bonding": 3, "is_polar": false, "nearest_neighbours_Å": {"Se–O": 1.68, "Zn–O": 2.01}, "neighbours": {"Zn": "6 O at 2.01 to 2.32 Å", "Se1": "4 O (2 at 1.68 and 2 at 2.09 Å, the nearest two 105° apart)", "Se2": "3 O (1 at 1.71, 1 at 1.72 and 1 at 1.74 Å) [SeO₃ trigonal pyramid]", "O1": "1 Se at 1.68 Å and 1 Zn at 2.01 Å (Se–O–Zn 126°)", "O2": "2 Se at 1.74 and 2.09 Å (122° apart) and 1 Zn at 2.32 Å", "O3": "1 Se at 1.72 Å and 2 Zn at 2.03 and 2.08 Å", "O4": "1 Se at 1.71 Å and 2 Zn at 2.05 and 2.31 Å"}, "shortest_distances_of_other_pairs_Å": {"Zn–Zn": 3.45}, "lowest_mixture_of_other_formulas": [{"formula": "ZnSe2O5", "space_group": "Pbcn", "share_of_atoms": 0.615, "formation_energy_eV_per_atom": -1.016, "structure_is_from": "the Materials Project"}, {"formula": "ZnSeO3", "space_group": "Pbca", "share_of_atoms": 0.385, "formation_energy_eV_per_atom": -1.193, "structure_is_from": "the Materials Project"}], "energy_above_that_mixture_meV_per_atom": 16}, "notes_on_the_results": {"notes": ["In a separate calculation of its elastic constants at 0 K, a strain lowered the structure's energy, so it came out mechanically unstable. These values are for it undistorted.", "Through its 6 O, Zn shares edges with 1 Zn and 1 Se, and corners with 2 Zn (Zn–O–Zn 123°) and 5 Se. Through its 4 O, Se1 shares corners with 4 Zn and 2 Se (Se–O–Se 122°). Through its 3 O, Se2 shares an edge with 1 Zn, and corners with 3 Zn and 1 Se (Se–O–Se 122°).", "The relaxed crystal is itself among the listed phases, one built by analogy with a form of Zn₂Te₃O₈.", "No moments survive from a start with parallel spins.", "The band gap is indirect, from the zone-boundary point k = (1, 0, 0) to a point near k = (0, 0.4, 0). The least direct gap lies at a point near k = (0, 0.44, 0). Here k is in the reciprocal axes of the conventional cell."]}, "run_times": {"relaxation_and_ground_state": ["The learned potential PET-MAD, first guess at the structure, which DFT may not use (26 atoms): 23 s on 4 vCPUs (AMD EPYC).", "r²SCAN single point, 2 runs (26 atoms): 12 s (98 k-points) and 13 s (30 k-points, spin-polarised) on 16 vCPUs (AMD EPYC).", "r²SCAN relaxation (26 atoms, 30 k-points, 7 steps): 14 s on 16 vCPUs (AMD EPYC).", "r²SCAN single point with band energies, 3 runs (26 atoms, 30 k-points): from 10 s (bands at 15 k-points) to 14 s (bands at 64 k-points) on 16 vCPUs (AMD EPYC), summing to 36 s.", "Together these used 22 vCPU-minutes."]}}